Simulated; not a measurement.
{"formula": "Li2Pd2Cd2InSn", "space_group": "P-4m2", "property": "relaxed structure and formation energy", "method": {"name": "r²SCAN", "program": "dft", "known_error": "On alloys and other crystals with few anions or none in our tests, it missed measured formation enthalpies by 0.05 eV per atom and volumes by 1.5% on average. Its competing phases and elements may have used any of our builds. Put on one zero, their energies agreed within 0.13 meV per atom in nine of ten, but about one magnetic run in fifty ended in another state."}, "notes": ["A learned potential took the relaxation's first steps, and DFT finished it. No distortion of lower symmetry was looked for, except any that an order of spins or orbitals brings, so the crystal may be unstable against one.", "The values with spin–orbit coupling rest on a further run, with no atom moved. All the others leave it out.", "The hull is built from a list of measured and predicted phases of these elements, in the same method. Most of those were relaxed by a learned potential and then loosely by DFT, which in a few left the potential's cell as it was.", "In our tests the cohesive energies of 22 transition metals missed by 0.4 eV per atom on average, and a compound carries its elements' errors in proportion.", "The states at the Fermi level are averaged over about 0.1 eV.", "A label such as Cd1 counts that element's sites, in the structure's order.", "Our list of phases has no other structure of this formula, so none was compared.", "r²SCAN puts grey tin, the reference for Sn, about 0.1 eV per atom too far below white tin, the metal (against the real difference in Mehl et al., arXiv:2010.07168). So a metal's formation energy can be about 0.1 eV too high for each Sn atom, as our fit to measured intermetallics also finds, with a wide scatter. That changes its energy above the hull only where elemental Sn is a competing phase."], "values": {"formation_energy_eV_per_atom": -0.473, "energy_above_hull_meV_per_atom": 0, "cohesive_energy_eV_per_atom": 2.87, "band_gap_eV": 0.0, "states_at_fermi_level_per_eV_per_atom": 0.26, "unenhanced_sommerfeld_coefficient_mJ_per_K2_per_mol_of_atoms": 0.61, "density_g_per_cm3": 8.21, "volume_Å3_per_atom": 17.31, "magnetic_order": "none", "formation_energy_with_spin_orbit_eV_per_atom": -0.472, "band_gap_with_spin_orbit_eV": 0.0, "states_at_fermi_level_with_spin_orbit_per_eV_per_atom": 0.26, "dimensions_of_bonding": 3, "is_polar": false, "nearest_neighbours_Å": {"Pd–Cd": 2.81, "Pd–Sn": 2.81, "Li–Cd": 2.82, "Li–In": 2.82}, "neighbours": {"Li": "4 Cd (2 at 2.82 and 2 at 2.83 Å), 2 In at 2.82 Å, 2 Sn at 2.83 Å and 6 Pd (1 at 3.22, 1 at 3.26 and 4 at 3.27 Å)", "Pd": "4 Cd (2 at 2.81 and 2 at 2.84 Å), 2 Sn at 2.81 Å, 2 In at 2.84 Å and 6 Li (1 at 3.22, 1 at 3.26 and 4 at 3.27 Å)", "Cd1": "4 Li at 2.82 Å, 4 Pd at 2.84 Å, 2 Sn at 3.24 Å and 4 In at 3.27 Å", "Cd2": "4 Pd at 2.81 Å, 4 Li at 2.83 Å, 2 In at 3.24 Å and 4 Sn at 3.27 Å", "In": "4 Li at 2.82 Å, 4 Pd at 2.84 Å and 6 Cd (2 at 3.24 and 4 at 3.27 Å)", "Sn": "4 Pd at 2.81 Å, 4 Li at 2.83 Å and 6 Cd (2 at 3.24 and 4 at 3.27 Å)"}, "lowest_mixture_of_other_formulas": [{"formula": "Li3Pd2Sn2", "space_group": "R-3m", "share_of_atoms": 0.387, "formation_energy_eV_per_atom": -0.599, "structure_is_from": "Alexandria"}, {"formula": "LiPdCdIn", "space_group": "F-43m", "share_of_atoms": 0.221, "formation_energy_eV_per_atom": -0.492, "structure_is_from": "Alexandria"}, {"formula": "Pd8Cd43", "space_group": "R3m", "share_of_atoms": 0.203, "formation_energy_eV_per_atom": -0.197, "structure_is_from": "the Materials Project"}, {"formula": "Pd6CdIn8", "space_group": "R-3", "share_of_atoms": 0.131, "formation_energy_eV_per_atom": -0.543, "structure_is_from": "Alexandria"}, {"formula": "Li2CdSn", "space_group": "F-43m", "share_of_atoms": 0.058, "formation_energy_eV_per_atom": -0.362, "structure_is_by_analogy": true}], "energy_above_that_mixture_meV_per_atom": -1}, "structure": {"cell": {"a": 4.623, "c": 6.482}, "sites": [["Li", "2g", 0, 0.5, 0.2494], ["Pd", "2g", 0, 0.5, 0.7463], ["Cd", "1a", 0, 0, 0], ["Cd", "1c", 0.5, 0.5, 0.5], ["In", "1b", 0.5, 0.5, 0], ["Sn", "1d", 0, 0, 0.5]], "relaxed_in": "r²SCAN", "before_relaxation": {"source": "a calculated one from the Open Quantum Materials Database", "space_group": "P-4m2", "cell": {"a": 4.645, "c": 6.565}, "sites": [["Li", "2g", 0, 0.5, 0.2499], ["Pd", "2g", 0, 0.5, 0.7495], ["Cd", "1a", 0, 0, 0], ["Cd", "1c", 0.5, 0.5, 0.5], ["In", "1b", 0.5, 0.5, 0], ["Sn", "1d", 0, 0, 0.5]]}}, "notes_on_the_results": {"notes": ["The formation energy is relative to bcc Li, fcc Pd (ferromagnetic in r²SCAN, unlike the real metal; the moments lower that metal by about 10 meV per Pd atom), hcp Cd, tetragonal In and grey Sn.", "No lower state came from starting with parallel spins."]}, "run_times": {"relaxation_and_ground_state": ["The learned potential PET-MAD, first guess at the structure, which DFT may not use (8 atoms): 12 s on 4 vCPUs (AMD EPYC).", "r²SCAN single point, 5 runs (8 atoms): from 12 s (64 k-points, spin-polarised) to 27 s (256 k-points, spin-polarised, light settings) on 4 vCPUs (Intel Xeon), summing to 98 s.", "r²SCAN relaxation (8 atoms, 256 k-points, 4 steps): 30 s on 4 vCPUs (Intel Xeon).", "r²SCAN relaxation (8 atoms, 640 k-points, 4 steps): 10 s on 16 vCPUs (Intel Xeon).", "r²SCAN single point with band energies (8 atoms, 300 k-points, bands at 157 k-points): 31 s on 4 vCPUs (Intel Xeon).", "r²SCAN single point with density of states (8 atoms, 245 k-points, 1,960-point k-mesh for the density of states): 30 s on 4 vCPUs (Intel Xeon).", "r²SCAN+SOC single point with density of states (8 atoms, 245 k-points, 1,960-point k-mesh for the density of states): 35 s on 16 vCPUs (Intel Xeon).", "Together these used 25 vCPU-minutes."]}}